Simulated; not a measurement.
{"formula": "TlPb2AlF8", "space_group": "P-1", "property": "band gap", "method": {"name": "HSE06, without phonons or spin–orbit coupling, but for the values that name the coupling", "program": "dft", "known_error": "In our tests on ten halides of Tl or Pb, HSE06 without spin–orbit coupling missed the measured gap by 0.3 eV on average, either way."}, "notes": ["The change that spin–orbit coupling makes to the gap is from HSE06 made self-consistent with it.", "In our tests on five halides of Tl or Pb, HSE06's gap with the coupling was 0.4 to 1.0 eV narrower than the measured one.", "Coordinates of k are in the reciprocal axes of the conventional cell."], "caution": "The crystal's structure or ground state is in some doubt; see the notes after the results.", "values": {"band_gap_eV": 5.33, "gap_type": "direct", "valence_top_at": "zone-boundary point k = (0, 0.5, −0.5)", "conduction_bottom_at": "zone-boundary point k = (0, 0.5, −0.5)", "least_direct_gap_eV": 5.33, "band_gap_with_spin_orbit_eV": 5.08, "least_direct_gap_with_spin_orbit_eV": 5.08}, "structure": {"cell": {"a": 5.086, "b": 5.494, "c": 7.401, "alpha": 98.91, "beta": 112.09, "gamma": 85.42}, "sites": [["Tl", "1a", 0, 0, 0], ["Pb", "2i", 0.4281, 0.4869, 0.7238], ["Al", "1b", 0, 0, 0.5], ["F", "2i", 0.0729, 0.259, 0.4036], ["F", "2i", 0.3087, 0.0789, 0.7288], ["F", "2i", 0.2191, 0.7995, 0.3954], ["F", "2i", 0.2325, 0.5548, -0.0387]], "relaxed_in": "r²SCAN", "starting_structure": "a calculated one from the Alexandria database"}, "ground_state": {"method": "r²SCAN", "program": "dft", "energy_above_hull_meV_per_atom": 44, "band_gap_eV": 4.6, "band_gap_with_spin_orbit_eV": 4.33, "magnetic_order": "none"}, "notes_on_the_results": {"notes": ["The remaining notes are on the crystal's structure and ground state.", "The crystal's relaxation moved far from the starting structure."]}, "run_times": {"this_property": ["HSE06 single point with band energies, 2 runs (12 atoms): 6 s (24 k-points, bands at 2 k-points) and 22 s (36 k-points, bands at 10 k-points) on 16 vCPUs.", "HSE06+SOC single point with band energies (12 atoms, 24 k-points, bands at 2 k-points): 90 s on 16 vCPUs (Intel Xeon).", "Together these used 31 vCPU-minutes."]}}